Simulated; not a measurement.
{"formula": "CuCl", "space_group": "F-43m", "property": "the thermal expansion, the Grüneisen parameter, and the volume and bulk modulus when warm", "method": {"name": "quasi-harmonic phonons, starting from the crystal as relaxed in r²SCAN", "program": "The DFT code; the learned potential PET-OMAD; the learned potential PET-MAD; the learned potential PET-OMat", "settings": {"functional": "PBEsol", "axes": false}, "run_in": "PBEsol", "in_general": "Phonons at a few wavevectors are calculated with the crystal pulled and pushed, after relaxing it in the chosen functional. Grüneisen's relation gives the expansion, at the volume of 0 K. Further anharmonicity and magnetic disorder are left out. For 50 simple crystals at 300 K, PBEsol and r²SCAN were typically 5–10% off measurement, and one time in ten a quarter off (Adachi, 2009; Corruccini and Gniewek, 1961; others). The DFT code gives the forces and stresses. Our own scripts take the compliance and the phonons by finite differences, and sum over the modes. Learned potentials, on structures that they relaxed, usually guide the choice of wavevectors and swelling.", "caveats": ["Here the full approximation takes each frequency as a straight line in the strain. In our test on seven cubic crystals, a fifth to a third of its rise over the first-order value came from that simplification."]}, "caution": "Some of these results are doubtful; see the notes after them.", "structure": {"cell": {"a": 5.357}, "sites": [["Cu", "4a", 0, 0, 0], ["Cl", "4c", 0.25, 0.25, 0.25]], "relaxed_in": "r²SCAN", "starting_structure": "a measured one from the Crystallography Open Database"}, "values": {"mean_linear_thermal_expansion_at_300_K_by_PBEsol_in_10⁻⁶/K": null, "mean_linear_thermal_expansion_from_300_to_1000_K_by_PBEsol_in_10⁻⁶/K": null, "mean_Grüneisen_parameter_at_300_K_by_PBEsol": null, "thermal_pressure_coefficient_at_300_K_by_PBEsol_in_MPa/K": null, "Reuss_bulk_modulus_at_300_K_by_PBEsol_in_GPa": null, "heat_capacity_at_constant_pressure_at_300_K_by_PBEsol_in_J/(K·mol_of_atoms)": null, "volume_at_300_K_with_vibrations_by_PBEsol_in_Å³_per_atom": null, "mean_linear_thermal_expansion_at_300_K_in_the_full_quasi-harmonic_approximation_by_PBEsol_in_10⁻⁶/K": null, "share_of_the_positive_part_of_the_expansion_at_300_K_that_modes_with_a_negative_Grüneisen_parameter_cancel_by_PBEsol_in_%": null}, "notes_on_the_results": {"notes": ["Thermal expansion, quasi-harmonic to first order, in the DFT code with PBEsol, after relaxing the crystal again in that method, to 18.51 Å³ per atom. The expansion isn't settled, since some modes change so steeply with strain that the approximation fails by 300 K, as it does near a soft mode or in a very anharmonic crystal. The mode most at fault lies at 40 cm⁻¹, with 82% of its kinetic energy on Cu, and has a Grüneisen parameter of −3.0. Taken at face value it gives a mean linear coefficient of 9.6 × 10⁻⁶/K. The numbers that follow may be far off, and aren't counted as results. The phonons are frozen waves at 5 special wavevectors, in supercells of up to 8 atoms, with the crystal pulled and pushed by up to 0.8%. The wavevectors were chosen by the learned potentials PET-OMAD and PET-MAD, which give 5.2 and 15.5 × 10⁻⁶/K for the mean coefficient, on structures that the potentials relaxed and DFT didn't.", "At 300 K the mean linear coefficient is 9.6 × 10⁻⁶/K. The mean coefficient is 2.4 at 100 K, 8.0 at 200 K, 10.2 at 400 K, 10.5 at 500 K, 10.7 at 700 K, 10.9 at 1000 K and 10.9 at 1300 K, and averages 10.6 from 300 to 1000 K. The modes and the stiffness are kept as at 0 K, so a real crystal's coefficient usually rises further when hot.", "At 300 K the coefficient is the mean Grüneisen parameter, 0.83, times the heat capacity, 2.11 J/(K cm³), over three times the bulk modulus, 60.8 GPa by Reuss's bound, all at the volume that zero-point motion gives at 0 K. The first two multiply to the thermal pressure coefficient, by which the pressure rises at fixed volume: 1.75 MPa/K. The full quasi-harmonic approximation, which lets the crystal soften as it swells, gives 10.6 × 10⁻⁶/K, and in insulators tends to overshoot. Here the full approximation takes each frequency as a straight line in the strain. In our test on seven cubic crystals, a fifth to a third of its rise over the first-order value came from that simplification.", "The lower half of the modes, at 64 cm⁻¹ on average and with 86% of their kinetic energy on Cu, have a Grüneisen parameter of −0.65, and add −3.9 × 10⁻⁶/K to the mean coefficient. For the upper half (225 cm⁻¹, 86% on Cl) those are 2.44 and 13.5. Each parameter may be off by 0.4 or more.", "Modes with a negative Grüneisen parameter, which stiffen as the crystal swells, take 7.9 × 10⁻⁶/K from the mean coefficient, which is 45% of what the rest adds. They lie at 38 cm⁻¹ on average, with 80% of their kinetic energy on Cu.", "Zero-point motion changes the static crystal's volume by +0.74%, and warming to 300 K by a further +0.38%, which makes 18.71 Å³ per atom. That takes the bulk modulus from the static crystal's 62.8 GPa to 59.8. The heat capacity at 300 K is 23.7 J/(K·mol of atoms) at constant volume, and 23.8 at constant pressure.", "The calculated modes' frequencies follow, in cm⁻¹ at the volume of 0 K, with each one's Grüneisen parameter under an even pressure in brackets. At q = (1/4, 1/4, 1/4), which stands for 12.5% of the zone: 2 × 29 (−2.84), 92 (1.46), 2 × 184 (3.28), 231 (2.08). At q = (1/2, 0, 0), which stands for 12.5% of the zone: 2 × 38 (−2.47), 98 (2.10), 2 × 204 (2.90), 225 (2.01). At q = (3/4, 1/4, 1/4), which stands for 37.5% of the zone: 39 (−3.04), 46 (−0.78), 117 (2.12), 218 (2.67), 227 (2.32), 253 (1.95). At q = (1/2, 1/2, 0), which stands for 25.0% of the zone: 36 (−2.67), 48 (−0.33), 112 (1.90), 202 (2.93), 226 (2.36), 247 (2.01). At W, which stands for 12.5% of the zone: 39 (−2.38), 50 (−0.55), 123 (2.25), 236 (2.42), 243 (1.78), 244 (2.34). Here q is in the reciprocal axes of the conventional cell.", "In DFT the crystal is stable at the wavevectors that were calculated, near the volume that zero-point motion gives it, and hasn't been tested elsewhere. It is stable throughout the zone in the learned potentials PET-OMAD, PET-MAD and PET-OMat, on structures that the potentials relaxed and DFT didn't. Left out are defects, melting and other changes of phase, and any anharmonicity beyond the modes' shift with strain."]}, "run_times": {"this_calculation": ["PBEsol single point, 29 runs: from 1 s (2 atoms, 6×6×6 k-mesh) to 1.9 min (8 atoms, 385 k-points) on 4 vCPUs (Intel Xeon), summing to 21 min.", "PBEsol relaxation (2 atoms, 8×8×8 k-mesh, 5 steps): 4 s on 4 vCPUs (Intel Xeon).", "The learned potential PET-OMAD, relaxation, and quasi-harmonic phonons in supercells (2-atom unit cell): 26 s on 4 vCPUs (AMD EPYC).", "The learned potential PET-MAD, relaxation, and quasi-harmonic phonons in supercells (2-atom unit cell): 33 s on 4 vCPUs (AMD EPYC).", "The learned potential PET-OMat, relaxation, and quasi-harmonic phonons in supercells (2-atom unit cell): 27 s on 4 vCPUs (AMD EPYC).", "Together these used 91 vCPU-minutes."]}}